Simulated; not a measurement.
{"formula": "SnS2", "space_group": "P-3m1", "property": "self-trapping of a carrier as a small polaron", "of": {"carrier": "hole"}, "method": {"name": "r²SCAN+rVV10 supercell at one k-point, searched from several distortions in PBEsol, with the carrier's self-interaction avoided by taking its energy from an orbital of the distorted, neutral cell and its forces from a run with a twentieth of it, and corrected for the cell's size", "program": "VASP 6.6.1, with our DFT code for the permittivities, and pydefect 0.10.1 for the correction", "known_error": "In 34 cases in oxides and halides, of which only three were free holes, it agreed with measurement on whether a carrier traps itself."}, "notes": ["A starting distortion around a single atom was calculated for S, and for no other element.", "The values leave out spin–orbit coupling.", "The remaining notes are on the crystal's structure and ground state.", "The gap in r²SCAN+rVV10 is typically 20 to 30% too narrow, by our tests."], "caution": "Some of these results are doubtful; see the notes after them.", "structure": {"cell": {"a": 3.661, "c": 5.965}, "sites": [["Sn", "1a", 0, 0, 0], ["S", "2d", "1/3", "2/3", 0.2455]], "relaxed_in": "r²SCAN+rVV10", "starting_structure": "a calculated one from the Materials Project"}, "values": {"trapping_energy_eV": 0.0}, "ground_state": {"method": "r²SCAN+rVV10", "program": "our DFT code", "energy_above_hull_meV_per_atom": 0, "magnetic_order": "none"}, "notes_on_the_results": {"notes": ["The supercell has 54 atoms, and its images lie 11.0 Å apart. In that cell, at one mean-value k-point, away from Γ, VASP relaxed three starting distortions with PBEsol, and then with r²SCAN+rVV10 the two lowest that stayed localised. In r²SCAN+rVV10, at that k-point, the undistorted cell's highest filled orbital is 95% on S and 5% on Sn, counting only what lies within spheres about the atoms.", "No self-trapped hole was found. Held on a pair of S that were 3.60 Å apart, it costs 0.01 eV more than a free hole at the valence-band top, and is on the verge of spreading out. So the trapping energy is given as 0, though that cost is within this method's error. A large polaron, wider than the cell, isn't ruled out."]}, "run_times": {"this_property": ["Our DFT code, r²SCAN single point, 2 runs (3 atoms): 4 s (196 k-points) and 5 s (700 k-points) on 4 vCPUs (AMD EPYC).", "Our DFT code, r²SCAN single point with band energies, 3 runs (3 atoms, 196 k-points): from 3 s (bands at 32 k-points) to 4 s (bands at 15 k-points) on 4 vCPUs (AMD EPYC), summing to 11 s.", "Our DFT code, r²SCAN DFPT Γ-point phonons, permittivity and Born charges with their ground state (3 atoms, 243 k-points, 243-point k-mesh for the density and further k-points of its own for the field's response): 14 s on 4 vCPUs (AMD EPYC).", "pydefect, finite-size charge corrections, 5 runs: 3 to 6 s each on 4 vCPUs (AMD EPYC), summing to 25 s."]}}